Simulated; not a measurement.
{"formula": "Y3Co2Si4", "space_group": "C2/m", "property": "plasma frequency and Fermi velocity", "method": {"name": "r²SCAN", "program": "The DFT code and BoltzTraP2 26.3.1", "known_error": "In our tests on 28 metals, its plasma frequencies missed the measured ones by 13% in the median and were mostly too high, most of all in the magnets Fe and FeSn, at 1.7 and 2.6 times the measured."}, "notes": ["BoltzTraP2 interpolated the bands from 2692 irreducible k-points. The sums over the Fermi surface are at 300 K, without spin–orbit coupling, averaged over magnetic domains. The plasma frequency is Drude's, unscreened. All electrons are taken to have one mean free path λ, which isn't calculated. Correlations that make electrons heavier are left out.", "These are the figures of the magnetic order that is given, and can change much with that order.", "The remaining notes are on the crystal's structure and ground state.", "r²SCAN puts the magnetic metals Cr, Fe and Co too low in energy beside many of their compounds, so one that has been made can seem unstable, most of all where that element is among its competing phases.", "r²SCAN can give a metal moments that are too large, or that the real one lacks, and can choose the wrong order."], "structure": {"cell": {"a": 10.535, "b": 4.028, "c": 7.853, "beta": 107.06}, "sites": [["Y", "2a", 0, 0, 0], ["Y", "4i", 0.3828, 0, 0.308], ["Co", "4i", 0.3079, 0, 0.6352], ["Si", "4i", 0.1072, 0, 0.4043], ["Si", "4i", 0.2813, 0, 0.9209]], "relaxed_in": "r²SCAN", "starting_structure": "a calculated one from the Alexandria database"}, "values": {"plasma_frequency_eV": 2.31, "rms_fermi_velocity_1e5_m_per_s": 2.86, "resistivity_times_mean_free_path_1e-16_ohm_m2": 29.4, "lowest_plasma_frequency_eV": 1.53, "highest_plasma_frequency_eV": 2.75, "resistivity_times_mean_free_path_along_best_axis_1e-16_ohm_m2": 22.3, "resistivity_times_mean_free_path_along_worst_axis_1e-16_ohm_m2": 53.9}, "ground_state": {"method": "r²SCAN", "program": "dft", "energy_above_hull_meV_per_atom": 76, "magnetic_order": "antiferromagnetic"}, "notes_on_the_results": {"notes": ["The plasma frequency is 2.75 eV at 8° from [10−1], 2.46 along b and 1.53 at 23° from the normal to the ab plane, with a root mean square of 2.31. On their own k-mesh, these sums have 0.44 states per eV and atom at the Fermi level.", "The resistivity times λ is 22.3 × 10⁻¹⁶ Ω m² at 9° from [10−1], 25.8 along b and 53.9 at 21° from the normal to the ab plane, with a harmonic mean of 29.4."]}, "run_times": {"this_property": ["r²SCAN single point with band energies, 13 runs (18 atoms, 288 k-points, spin-polarised): from 79 s (bands at 122 k-points) to 1.8 min (bands at 320 k-points) on 16 vCPUs (AMD EPYC), summing to 21 min.", "BoltzTraP2, band interpolation and Boltzmann transport, 4 runs (18 atoms, 16 bands): from 4 s (122 irreducible k-points) to 40 s (2,692 irreducible k-points) on 4 vCPUs (AMD EPYC), summing to 56 s.", "Together these used 5.6 vCPU-hours."]}}